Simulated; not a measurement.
{"formula": "Ti5Mn4Ag", "space_group": "P4/mmm", "property": "magnetic ground state among collinear orders", "method": {"name": "r²SCAN", "program": "dft", "known_error": "On metals of V to Ni other than oxides and halides in our tests, it told rightly whether a magnet has a net moment or is an antiferromagnet in 82 of 96, made strong magnets' net moments 14% too large on average, and gave moments to 13 of 22 that have no magnetic order. Its competing phases and elements may have used any of our builds. Put on one zero, their energies agreed within 0.13 meV per atom in nine of ten, but about one magnetic run in fifty ended in another state."}, "notes": ["The moments are spins alone, and a site's is that within a sphere whose radius is about 0.4 of its atom's shortest bond.", "A label such as Ti1 counts that element's sites, in the structure's order.", "Moments that are too large can reverse the polarisation's sign, as they do in iron.", "In our tests r²SCAN made most magnetic metals' net moments too large, a few by over half. A weak moment can be several times too large, and even a large one may not be real."], "caution": "Some of these results are doubtful; see the notes after them.", "structure": {"cell": {"a": 2.997, "c": 15.95}, "sites": [["Ti", "1a", 0, 0, 0], ["Ti", "2g", 0, 0, 0.1957], ["Ti", "2g", 0, 0, 0.3747], ["Mn", "2h", 0.5, 0.5, 0.0955], ["Mn", "2h", 0.5, 0.5, 0.289], ["Ag", "1d", 0.5, 0.5, 0.5]], "relaxed_in": "r²SCAN", "starting_structure": "a calculated one from the Alexandria database"}, "values": {"magnetic_order": "ferrimagnetic", "kind_of_order_is_decided_in_this_method": false, "net_moment_μB_per_formula_unit": 2.11, "magnetisation_T": 0.17, "site_moments_μB": {"Ti1": -0.87, "Ti2": -0.61, "Ti3": -0.27, "Mn1": 2.28, "Mn2": 0.64}, "spin_polarisation_at_fermi_level_percent": -47, "list_of_orders": [{"order": "the ground state's order (spins opposed in all of the Mn1–Ti1 pairs at 2.61 Å, none of the Mn1–Mn1 pairs at 3.00 Å, none at 3.05 Å and none at 12.90 Å)", "energy_meV_per_magnetic_atom": 0}, {"order": "spins opposed in all of the Mn1–Ti1 pairs at 2.61 Å, none of the Mn1–Mn1 pairs at 3.00 Å, none at 3.05 Å and all at 12.90 Å", "energy_meV_per_magnetic_atom": 1.9}, {"order": "spins opposed in none of the Mn1–Mn1 pairs at 3.00 Å, all at 3.05 Å and all at 12.90 Å (no moment on Ti)", "energy_meV_per_magnetic_atom": 45}]}, "ground_state": {"method": "r²SCAN", "program": "dft", "energy_above_hull_meV_per_atom": 12}, "notes_on_the_results": {"notes": ["By their coarse meshes of k-points, the list's energies can be several meV off.", "The polarisation is averaged over about 0.1 eV, and is negative since it favours the minority spin.", "The magnetic order is undecided, since the lowest states are too close to rank with confidence. One of them has opposed spins and no net moment, and the values are for another.", "This is the lowest state found from 38 collinear starts. The list's distances and energies, per Mn, are from rougher runs with fewer k-points, on the structure relaxed from parallel spins. With the two compared states relaxed and with the full k-points, this state lies 17.4 meV per Mn below the state whose large Mn spins are parallel. The list leaves out further states, from +96 up."]}}